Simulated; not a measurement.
{"series": "Ti on Si in 3C-SiC", "what_changes": "the dopant's concentration, and with it the shape of its ordered array", "about": "These values are gathered from the members' own records, and the series may have further members that aren't given here. A pair of members is compared in the methods that have both. The methods disagree on it if two put it in opposite orders, each by more than any stated margin, and it's otherwise too close to tell if one is within that margin. Signs are counted likewise. A percentage is null where the mean size is within the margin. Agreement between methods doesn't show that they're right.", "quantities": [{"quantity": "free electrons for each dopant, with holes negative", "methods_and_checks": ["Plane-wave PAW calculations in VASP 6.6.1 (our patched build) of ordered supercells with the undoped lattice, on r²SCAN's structures (with rVV10 in a layered host), with no spin–orbit coupling. Our own script unfolds their bands onto the host's."], "members": [{"member": "1.56% of the Si sites (7.6×10²⁰ cm⁻³)", "HSE06": 0.0, "r²SCAN": 0.0, "TASK": 0.0, "LAK": 0.0}, {"member": "3.12% of the Si sites (1.5×10²¹ cm⁻³)", "HSE06": 0.0, "r²SCAN": 0.0, "TASK": 0.0, "LAK": 0.0}, {"member": "6.25% of the Si sites (3.0×10²¹ cm⁻³)", "HSE06": 0.0, "r²SCAN": 0.0, "TASK": 0.0, "LAK": 0.0}], "agreement": {"margin": 0.15, "all methods": {"on_each_member's_sign": {"agree": 0, "disagree": 0, "too_close_to_tell": 3}, "on_each_pair's_order": {"agree": 0, "disagree": 0, "too_close_to_tell": 3}}, "r²SCAN against HSE06": {"on_each_member's_sign": {"agree": 0, "disagree": 0, "too_close_to_tell": 3}, "on_each_pair's_order": {"agree": 0, "disagree": 0, "too_close_to_tell": 3}, "mean_difference": 0.0, "mean_absolute_difference_as_percent_of_the_mean_size": null, "mean_absolute_difference_in_changes_between_members_as_percent_of_their_mean_size": null}, "TASK against HSE06": {"on_each_member's_sign": {"agree": 0, "disagree": 0, "too_close_to_tell": 3}, "on_each_pair's_order": {"agree": 0, "disagree": 0, "too_close_to_tell": 3}, "mean_difference": 0.0, "mean_absolute_difference_as_percent_of_the_mean_size": null, "mean_absolute_difference_in_changes_between_members_as_percent_of_their_mean_size": null}, "LAK against HSE06": {"on_each_member's_sign": {"agree": 0, "disagree": 0, "too_close_to_tell": 3}, "on_each_pair's_order": {"agree": 0, "disagree": 0, "too_close_to_tell": 3}, "mean_difference": 0.0, "mean_absolute_difference_as_percent_of_the_mean_size": null, "mean_absolute_difference_in_changes_between_members_as_percent_of_their_mean_size": null}}}, {"quantity": "the gap between the cell's own filled and empty bands, at the undoped lattice, in eV", "methods_and_checks": ["Plane-wave PAW calculations in VASP 6.6.1 (our patched build) of ordered supercells with the undoped lattice, on r²SCAN's structures (with rVV10 in a layered host), with no spin–orbit coupling. Our own script unfolds their bands onto the host's. It's over the k-points that were run, and counts the dopant's own bands. It's negative where they overlap, and isn't given where the carriers are clearly free or a band is partly filled."], "members": [{"member": "1.56% of the Si sites (7.6×10²⁰ cm⁻³)", "HSE06": 2.27, "r²SCAN": 1.771, "TASK": 2.04, "LAK": 2.169}, {"member": "3.12% of the Si sites (1.5×10²¹ cm⁻³)", "HSE06": 2.325, "r²SCAN": 1.831, "TASK": 2.098, "LAK": 2.213}, {"member": "6.25% of the Si sites (3.0×10²¹ cm⁻³)", "HSE06": 2.445, "r²SCAN": 1.954, "TASK": 2.22, "LAK": 2.311}], "agreement": {"margin": 0.01, "all methods": {"on_each_member's_sign": {"agree": 3, "disagree": 0}, "on_each_pair's_order": {"agree": 3, "disagree": 0}}, "r²SCAN against HSE06": {"on_each_member's_sign": {"agree": 3, "disagree": 0}, "on_each_pair's_order": {"agree": 3, "disagree": 0}, "mean_difference": -0.495, "mean_absolute_difference_as_percent_of_the_mean_size": 21.1, "mean_absolute_difference_in_changes_between_members_as_percent_of_their_mean_size": 4.6}, "TASK against HSE06": {"on_each_member's_sign": {"agree": 3, "disagree": 0}, "on_each_pair's_order": {"agree": 3, "disagree": 0}, "mean_difference": -0.227, "mean_absolute_difference_as_percent_of_the_mean_size": 9.7, "mean_absolute_difference_in_changes_between_members_as_percent_of_their_mean_size": 2.9}, "LAK against HSE06": {"on_each_member's_sign": {"agree": 3, "disagree": 0}, "on_each_pair's_order": {"agree": 3, "disagree": 0}, "mean_difference": -0.116, "mean_absolute_difference_as_percent_of_the_mean_size": 4.9, "mean_absolute_difference_in_changes_between_members_as_percent_of_their_mean_size": 18.9}}}, {"quantity": "the change in the gap between the host's band edges, at the undoped lattice, in eV", "methods_and_checks": ["Plane-wave PAW calculations in VASP 6.6.1 (our patched build) of ordered supercells with the undoped lattice, on r²SCAN's structures (with rVV10 in a layered host), with no spin–orbit coupling. Our own script unfolds their bands onto the host's. None of these functionals has the carriers' dynamical screening, which narrows a real doped crystal's gap, and only the hybrid has part of their exchange. The gap's narrowing by carriers missed our check: for Si in β-Ga₂O₃ and Zn in GaAs, HSE06 gave only about 12% of that inferred from measurements, and the meta-GGAs about 5%. For 11 isovalent dopants in tetrahedral hosts and In₂O₃, HSE06's change of gap, with the lattice free, always had the measured sign, and a median error of 0.02 eV, or 18% (15 to 34% in the meta-GGAs). It missed our check on the differences between one host's dopants. The array's shape matters. For 147 dopants in two shapes of cell, scaled to one concentration, r²SCAN's change of gap differed by a median of 0.012 eV (28% of it), and for one in ten by over 0.04 eV, or more than its own size. The edges are the host's own, at Γ and at X, and each is the mean of any states that the dopant splits, at one k-point of the cell. Its own states, a split-off one or another valley may lie further into the gap."], "members": [{"member": "1.56% of the Si sites (7.6×10²⁰ cm⁻³)", "HSE06": 0.046, "r²SCAN": 0.051, "TASK": 0.05, "LAK": 0.035}, {"member": "3.12% of the Si sites (1.5×10²¹ cm⁻³)", "HSE06": 0.102, "r²SCAN": 0.11, "TASK": 0.108, "LAK": 0.079}, {"member": "6.25% of the Si sites (3.0×10²¹ cm⁻³)", "HSE06": 0.221, "r²SCAN": 0.234, "TASK": 0.23, "LAK": 0.178}], "agreement": {"margin": 0.01, "all methods": {"on_each_member's_sign": {"agree": 3, "disagree": 0}, "on_each_pair's_order": {"agree": 3, "disagree": 0}}, "r²SCAN against HSE06": {"on_each_member's_sign": {"agree": 3, "disagree": 0}, "on_each_pair's_order": {"agree": 3, "disagree": 0}, "mean_difference": 0.00867, "mean_absolute_difference_as_percent_of_the_mean_size": 7.0, "mean_absolute_difference_in_changes_between_members_as_percent_of_their_mean_size": 4.6}, "TASK against HSE06": {"on_each_member's_sign": {"agree": 3, "disagree": 0}, "on_each_pair's_order": {"agree": 3, "disagree": 0}, "mean_difference": 0.00633, "mean_absolute_difference_as_percent_of_the_mean_size": 5.1, "mean_absolute_difference_in_changes_between_members_as_percent_of_their_mean_size": 2.9}, "LAK against HSE06": {"on_each_member's_sign": {"agree": 3, "disagree": 0}, "on_each_pair's_order": {"agree": 3, "disagree": 0}, "mean_difference": -0.0257, "mean_absolute_difference_as_percent_of_the_mean_size": 20.9, "mean_absolute_difference_in_changes_between_members_as_percent_of_their_mean_size": 18.3}}}, {"quantity": "the change in the gap once the lattice is free, in eV", "methods_and_checks": ["Plane-wave PAW calculations in VASP 6.6.1 (our patched build) of ordered supercells with the undoped lattice, on r²SCAN's structures (with rVV10 in a layered host), with no spin–orbit coupling. Our own script unfolds their bands onto the host's. None of these functionals has the carriers' dynamical screening, which narrows a real doped crystal's gap, and only the hybrid has part of their exchange. The gap's narrowing by carriers missed our check: for Si in β-Ga₂O₃ and Zn in GaAs, HSE06 gave only about 12% of that inferred from measurements, and the meta-GGAs about 5%. For 11 isovalent dopants in tetrahedral hosts and In₂O₃, HSE06's change of gap, with the lattice free, always had the measured sign, and a median error of 0.02 eV, or 18% (15 to 34% in the meta-GGAs). It missed our check on the differences between one host's dopants. The array's shape matters. For 147 dopants in two shapes of cell, scaled to one concentration, r²SCAN's change of gap differed by a median of 0.012 eV (28% of it), and for one in ten by over 0.04 eV, or more than its own size. The edges are the host's own, at Γ and at X, and each is the mean of any states that the dopant splits, at one k-point of the cell. Its own states, a split-off one or another valley may lie further into the gap. To that is added the undoped host's change of gap, in r²SCAN, under the strain that would free the doped cell."], "members": [{"member": "1.56% of the Si sites (7.6×10²⁰ cm⁻³)", "HSE06": 0.049, "r²SCAN": 0.054, "TASK": 0.053, "LAK": 0.037}, {"member": "3.12% of the Si sites (1.5×10²¹ cm⁻³)", "HSE06": 0.108, "r²SCAN": 0.116, "TASK": 0.113, "LAK": 0.085}, {"member": "6.25% of the Si sites (3.0×10²¹ cm⁻³)", "HSE06": 0.232, "r²SCAN": 0.245, "TASK": 0.241, "LAK": 0.189}], "agreement": {"margin": 0.01, "all methods": {"on_each_member's_sign": {"agree": 3, "disagree": 0}, "on_each_pair's_order": {"agree": 3, "disagree": 0}}, "r²SCAN against HSE06": {"on_each_member's_sign": {"agree": 3, "disagree": 0}, "on_each_pair's_order": {"agree": 3, "disagree": 0}, "mean_difference": 0.00867, "mean_absolute_difference_as_percent_of_the_mean_size": 6.7, "mean_absolute_difference_in_changes_between_members_as_percent_of_their_mean_size": 4.4}, "TASK against HSE06": {"on_each_member's_sign": {"agree": 3, "disagree": 0}, "on_each_pair's_order": {"agree": 3, "disagree": 0}, "mean_difference": 0.006, "mean_absolute_difference_as_percent_of_the_mean_size": 4.6, "mean_absolute_difference_in_changes_between_members_as_percent_of_their_mean_size": 2.7}, "LAK against HSE06": {"on_each_member's_sign": {"agree": 3, "disagree": 0}, "on_each_pair's_order": {"agree": 3, "disagree": 0}, "mean_difference": -0.026, "mean_absolute_difference_as_percent_of_the_mean_size": 20.1, "mean_absolute_difference_in_changes_between_members_as_percent_of_their_mean_size": 16.9}}}, {"quantity": "the lattice's mean linear strain over the dopants' density, in Å³", "methods_and_checks": ["r²SCAN in VASP 6.6.1 (our patched build): the stress of an ordered supercell, relaxed at the undoped lattice, over the host's stiffness. Against measured lattices, for 17 dopants in Si, Ge, diamond, GaAs, GaSb and two oxides, the median error in the strain over the dopants' density was 0.25 Å³, or 9%, with every sign right, which passed our check. In those oxides, Nb's in SrTiO₃ was 1% too large, and Sn's in In₂O₃ 37% too small. It has no layered host."], "members": [{"member": "1.56% of the Si sites (7.6×10²⁰ cm⁻³)", "r²SCAN": 1.82}, {"member": "3.12% of the Si sites (1.5×10²¹ cm⁻³)", "r²SCAN": 1.82}, {"member": "6.25% of the Si sites (3.0×10²¹ cm⁻³)", "r²SCAN": 1.82}]}]}